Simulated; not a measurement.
{"formula": "GdPt", "space_group": "Pnma", "property": "relaxed structure and ground state", "method": {"name": "AM05", "program": "VASP 6.6.1", "in_general": "The crystal is relaxed with density functional theory in VASP, a plane-wave PAW code, using AM05, a GGA functional, with spin. DFT starts from a learned potential's guess (PET-MAD or PET-OMat) where that lies near the starting structure, and from the starting structure too where the guess goes far. A few collinear magnetic orders are tried wherever a moment survives, and the relaxation keeps the starting symmetry unless such an order lowers it. All this is at 0 K, for perfectly ordered crystals, without zero-point energy, spin–orbit coupling, a Hubbard U or long-range dispersion forces. VASP gives the energies, forces and stresses, and our own optimiser moves the atoms and the cell, with the stress corrected for the finite cutoff."}, "caution": "Some of these results are doubtful; see the notes after them.", "structure": {"cell": {"a": 7.04, "b": 4.474, "c": 5.555}, "sites": [["Gd", "4c", 0.1822, 0.25, 0.1413], ["Pt", "4c", 0.0431, 0.25, 0.6538]], "relaxed_in": "AM05", "starting_structure": "a measured one from the Crystallography Open Database", "before_relaxation": {"space_group": "Pnma", "cell": {"a": 7.164, "b": 4.458, "c": 5.574}, "sites": [["Gd", "4c", 0.185, 0.25, 0.144], ["Pt", "4c", 0.04, 0.25, 0.653]]}}, "values": {"volume_Å3_per_atom": 21.87, "density_g_per_cm3": 13.38, "formation_energy_eV_per_atom": -1.151, "band_gap_eV": 0.0, "magnetic_order": "ferromagnetic", "net_spin_moment_μB_per_formula_unit": 7.13, "largest_atomic_spin_moment_μB": 6.95}, "measured": ["Measured at an unlisted temperature: a = 7.164 Å, b = 4.458 Å and c = 5.574 Å (Acta Crystallographica 14, 946, 1961; COD 2310168). The relaxed volume is 1.7% smaller. In the measured cell, the relaxed fractional coordinates put every atom within 0.03 Å of its measured place."], "notes_on_the_results": {"notes": ["Relaxed GdPt: space group Pnma, 8 atoms in the primitive cell, 21.87 Å³ per atom, 13.38 g/cm³", "Neighbours: Gd has 7 Pt at 2.88 to 3.02 Å and 8 Gd (4 at 3.69, 2 at 3.72 and 2 at 3.75 Å). Pt has 2 Pt at 2.88 Å and 7 Gd at 2.88 to 3.02 Å.", "Formation energy: −1.151 eV per atom, from hcp Gd (space group P6_3/mmc, antiferromagnetic in AM05, unlike the real metal) and fcc Pt (space group Fm-3m).", "Magnetism: undecided, since the lowest states are too close to rank with confidence. One has opposed spins and no net moment, and the results here are for another, which is ferromagnetic, with a net moment of 7.13 μB per formula unit (μ₀M = 1.901 T). The moments within atomic spheres, whose radii are about 0.4 of each atom's shortest bond and so grow with it, are Gd 6.95 μB.", "This is the lowest state found from 13 collinear starts. On the structure relaxed from parallel spins, rougher runs with fewer k-points give the states these energies in meV per Gd, by the share of Gd–Gd pairs that are opposed: half at 3.69 Å, all at 3.72 Å and none at 5.56 Å, −0.5; half at 3.69 Å, all at 3.72 Å and all at 5.56 Å, −0.1; parallel, 0; half at 3.69 Å, half at 3.72 Å and none at 5.56 Å, +0.3; all at 3.69 Å, all at 3.72 Å and none at 5.56 Å, +3.2. With the full k-points, and relaxed only where that promised a gain, the best other state lies 0.9 meV per Gd higher. The list leaves out further states, from +2.6 up.", "Band gap (AM05): none, so it is a metal. The density of states at the Fermi level, averaged over about 0.1 eV, is 0.62 per eV per atom. Its spin polarisation is 4%, in favour of the minority spin."]}, "run_times": {"this_calculation": ["VASP, AM05 single point, 12 runs (8 atoms, spin-polarised): from 55 s (36 k-points, light settings) to 3.9 min (240 k-points) on 16 vCPUs, summing to 24 min.", "VASP, AM05 single point, 9 runs (16 atoms, spin-polarised): from 3.1 min (72 k-points, light settings) to 6.9 min (80 k-points, light settings) on 32 vCPUs, summing to 45 min.", "The learned potential PET-OMat, finite-difference Hessian to precondition DFT's relaxation (8 atoms): 12 s on 4 vCPUs (AMD EPYC).", "VASP, AM05 relaxation (8 atoms, 120 k-points, spin-polarised, 4 steps): 6.5 min on 16 vCPUs (Intel Xeon).", "VASP, AM05 single point with band energies (8 atoms, 240 k-points, bands at 150 k-points, spin-polarised): 10 min on 16 vCPUs (Intel Xeon).", "Together these used 35 vCPU-hours."]}}